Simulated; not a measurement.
{"formula": "HfZrMn4", "space_group": "P6_3mc", "property": "magnetic ground state among collinear orders", "method": {"name": "r²SCAN", "program": "dft", "known_error": "On metals of V to Ni other than oxides and halides in our tests, it told rightly whether a magnet has a net moment or is an antiferromagnet in 82 of 96, made strong magnets' net moments 14% too large on average, and gave moments to 13 of 22 that have no magnetic order. Its competing phases and elements may have used any of our builds. Put on one zero, their energies agreed within 0.13 meV per atom in nine of ten, but about one magnetic run in fifty ended in another state."}, "notes": ["The moments are spins alone, and a site's is that within a sphere whose radius is about 0.4 of its atom's shortest bond.", "A label such as Mn1 counts that element's sites, in the structure's order.", "The values with spin–orbit coupling rest on a further run, with no atom moved and the spins started along c. All the others leave it out.", "Plain r²SCAN's moments in the antiferromagnetic metals that we tested were about right where the measured ones are large, but 1 to 2 μB too high where those are about 2 μB or less. Plain r²SCAN also gives moments, small or large, to many metals that have no magnetic order.", "r²SCAN's large moments on Mn made several metals' volumes over 5% too large in our tests."], "caution": "Some of these results are doubtful; see the notes after them.", "structure": {"cell": {"a": 5.196, "c": 8.325}, "sites": [["Hf", "2b", "1/3", "2/3", 0], ["Zr", "2b", "1/3", "2/3", 0.3628], ["Mn", "2a", 0, 0, 0.4322], ["Mn", "6c", 0.1709, 0.8291, 0.6813]], "relaxed_in": "r²SCAN", "starting_structure": "a calculated one, made by putting other elements into a structure from the Materials Project or the Crystallography Open Database and relaxing it with the learned potential PET-OMat"}, "values": {"magnetic_order": "antiferromagnetic", "kind_of_order_is_decided_in_this_method": true, "net_moment_μB_per_formula_unit": 0.0, "site_moments_μB": {"Hf": [0.24, -0.24], "Zr": [0.3, -0.3], "Mn1": [3.3, -3.3], "Mn2": [3.22, -3.22, 3.11, -3.11]}, "with_spin_orbit": {"sizes_of_spin_moments_μB": {"Hf": 0.23, "Zr": 0.3, "Mn": {"from": 3.11, "to": 3.3}}}, "without_it_on_the_same_k_points": {"sizes_of_spin_moments_μB": {"Hf": 0.24, "Zr": 0.3, "Mn": {"from": 3.11, "to": 3.3}}}, "list_of_orders": [{"order": "the ground state's order (spins opposed in 2/3 of the Mn2–Mn2 pairs at 2.53 Å, all of the Mn1–Mn2 pairs at 2.59 Å and all at 6.42 Å)", "energy_meV_per_magnetic_atom": -182}, {"order": "spins opposed in none of the Mn2–Mn2 pairs at 2.53 Å, all of the Mn1–Mn2 pairs at 2.59 Å and all at 6.42 Å", "energy_meV_per_magnetic_atom": -127}, {"order": "spins opposed in 2/3 of the Mn2–Mn2 pairs at 2.53 Å, 1/3 of the Mn1–Mn2 pairs at 2.59 Å and 1/3 at 6.42 Å", "energy_meV_per_magnetic_atom": -107}, {"order": "parallel spins on Mn1 and Mn2 with Hf and Zr opposed", "energy_meV_per_magnetic_atom": 0}]}, "ground_state": {"method": "r²SCAN", "program": "dft", "energy_above_hull_meV_per_atom": 3}, "notes_on_the_results": {"notes": ["By their coarse meshes of k-points, the list's energies can be several meV off.", "Spins are opposed in 2/3 of the Mn2–Mn2 pairs at 2.53 Å and in all of the Mn1–Mn2 pairs at 2.59 Å.", "This is the lowest state found from 48 collinear starts. The list's distances and energies, per Mn, are from rougher runs with fewer k-points, on one structure close to the final one. With the two compared states relaxed and with the full k-points, this state lies 173 meV per Mn below the state whose large Mn spins are parallel. The list leaves out further states, from −7.4 up.", "By our own fit to the orders' energies, the couplings compete. So a non-collinear order, which this search leaves out, is likely to be lower.", "In its magnetic order, a distortion strains the crystal by up to 1.3% and shifts atoms by up to 0.07 Å, which is averaged out in the structure that is given."]}}